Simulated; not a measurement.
{"formula": "Pd3Pt2Bi2", "space_group": "C2/m", "property": "Bader charges", "method": {"name": "r²SCAN, with Bader's analysis of the density", "program": "our DFT code", "known_error": "In our tests on over 100 crystals, our DFT code's and VASP's mean charges of an element differed by 0.01 e in the median, and by about 0.3 e at most, in perchlorates, where our DFT code's match a calculation with all the electrons."}, "notes": ["A Bader charge is not an oxidation state: in a salt it's usually smaller, and in an alloy it also counts how the atoms share the space.", "Our own script averages the atoms' charges, and gives any maximum of the density on a bond between two like atoms of a non-metal or metalloid to those atoms.", "Electrons between the atoms, as in an electride, count as an atom's unless the density has a maximum there.", "The values leave out spin–orbit coupling."], "structure": {"cell": {"a": 10.891, "b": 4.29, "c": 6.1, "beta": 111.2}, "sites": [["Pd", "2a", 0, 0, 0], ["Pd", "4i", 0.3383, 0, 0.0735], ["Pt", "4i", 0.1264, 0, 0.6406], ["Bi", "4i", 0.3878, 0, 0.6623]], "relaxed_in": "r²SCAN", "starting_structure": "a calculated one from the Alexandria database"}, "values": {"mean_charges_e": {"Pd": -0.15, "Pt": -0.53, "Bi": 0.76}, "mean_basin_volumes_Å3": {"Pd": 17.4, "Pt": 19.9, "Bi": 20.4}}, "ground_state": {"method": "r²SCAN", "program": "our DFT code", "energy_above_hull_meV_per_atom": 72, "magnetic_order": "none"}, "run_times": {"this_property": ["Our DFT code, r²SCAN single point with Bader charges (7 atoms, 672 k-points): 14 s on 16 vCPUs (AMD EPYC)."]}}